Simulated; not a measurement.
{"formula": "CaLa2Bi3", "space_group": "Immm", "property": "plasma frequency and Fermi velocity", "method": {"name": "r²SCAN+rVV10", "program": "The DFT code and BoltzTraP2 26.3.1", "known_error": "In our tests on 28 metals, its plasma frequencies missed the measured ones by 13% in the median and were mostly too high, most of all in the magnets Fe and FeSn, at 1.7 and 2.6 times the measured."}, "notes": ["BoltzTraP2 interpolated the bands from 438 irreducible k-points. The sums over the Fermi surface are at 300 K, without spin–orbit coupling. The plasma frequency is Drude's, unscreened. All electrons are taken to have one mean free path λ, which isn't calculated. Correlations that make electrons heavier are left out."], "caution": "The crystal's structure or ground state is in some doubt; see the notes after the results.", "structure": {"cell": {"a": 4.671, "b": 6.588, "c": 13.934}, "sites": [["Ca", "2a", 0, 0, 0], ["La", "4i", 0, 0, 0.3337], ["Bi", "2d", 0.5, 0, 0.5], ["Bi", "4j", 0.5, 0, 0.1674]], "relaxed_in": "r²SCAN+rVV10", "starting_structure": "a calculated one from the Alexandria database"}, "values": {"plasma_frequency_eV": 2.69, "rms_fermi_velocity_1e5_m_per_s": 3.55, "resistivity_times_mean_free_path_1e-16_ohm_m2": 27.7, "lowest_plasma_frequency_eV": 2.29, "highest_plasma_frequency_eV": 2.92, "resistivity_times_mean_free_path_along_best_axis_1e-16_ohm_m2": 24.0, "resistivity_times_mean_free_path_along_worst_axis_1e-16_ohm_m2": 35.1}, "ground_state": {"method": "r²SCAN+rVV10", "program": "dft", "energy_above_hull_meV_per_atom": 82, "magnetic_order": "none"}, "notes_on_the_results": {"notes": ["The plasma frequency is 2.92 eV along b, 2.81 along a and 2.29 along c, with a root mean square of 2.69. On their own k-mesh, these sums have 0.78 states per eV and atom at the Fermi level.", "The resistivity times λ is 24.0 × 10⁻¹⁶ Ω m² along b, 26.2 along a and 35.1 along c, with a harmonic mean of 27.7.", "The remaining notes are on the crystal's structure and ground state.", "Spin–orbit coupling takes the ground state's density of states at the Fermi level from 0.73 to 0.44 per eV per atom. So large a change may come from a sharp peak, and is then unreliable."]}, "run_times": {"this_property": ["r²SCAN+rVV10 single point with band energies (6 atoms, 192 k-points, bands at 66 k-points): 13 s on 4 vCPUs (AMD EPYC).", "r²SCAN+rVV10 single point with band energies, 4 runs (6 atoms, 192 k-points): from 7 s (bands at 159 k-points) to 13 s (bands at 320 k-points) on 16 vCPUs, summing to 42 s.", "BoltzTraP2, band interpolation and Boltzmann transport, 3 runs (6 atoms, 5 bands): from 3 s (66 irreducible k-points) to 4 s (438 irreducible k-points) on 4 vCPUs (Intel Xeon), summing to 10 s.", "Together these used 13 vCPU-minutes."]}}